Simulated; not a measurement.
{"formula": "BaCaPd2Ga2", "space_group": "P-3m1", "property": "Bader charges", "method": {"name": "r²SCAN, with Bader's analysis of the density", "program": "our DFT code", "known_error": "In our tests on over 100 crystals, our DFT code's and VASP's mean charges of an element differed by 0.01 e in the median, and by about 0.3 e at most, in perchlorates, where our DFT code's match a calculation with all the electrons."}, "notes": ["A Bader charge is not an oxidation state: in a salt it's usually smaller, and in an alloy it also counts how the atoms share the space.", "Our own script averages the atoms' charges, and gives any maximum of the density on a bond between two like atoms of a non-metal or metalloid to those atoms.", "Electrons between the atoms, as in an electride, count as an atom's unless the density has a maximum there."], "values": {"mean_charges_e": {"Ba": 1.24, "Ca": 1.37, "Pd": -1.14, "Ga": -0.16}, "mean_basin_volumes_Å3": {"Ba": 28.7, "Ca": 13.2, "Pd": 28.2, "Ga": 22.2}}, "structure": {"cell": {"a": 4.449, "c": 8.323}, "sites": [["Ba", "1a", 0, 0, 0], ["Ca", "1b", 0, 0, 0.5], ["Pd", "2d", "1/3", "2/3", 0.2944], ["Ga", "2d", "1/3", "2/3", 0.7074]], "relaxed_in": "r²SCAN", "starting_structure": "a calculated one from the Alexandria database"}, "ground_state": {"method": "r²SCAN", "program": "our DFT code", "energy_above_hull_meV_per_atom": 55, "magnetic_order": "none"}, "run_times": {"this_property": ["Our DFT code, r²SCAN single point with Bader charges (6 atoms, 726 k-points): 15 s on 4 vCPUs (AMD EPYC)."]}}